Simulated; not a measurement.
{"formula": "Nb14IrPd", "space_group": "Cmmm", "property": "electric field gradients and quadrupole couplings", "method": {"name": "r²SCAN", "program": "our DFT code", "known_error": "These runs use's own PAW data, which differ from the ground state's."}, "notes": ["The gradients are for atoms at rest. Vzz is the tensor's principal value of largest size. A coupling is the size of eQVzz/h, for the isotope's tabulated quadrupole moment Q (Stone, IAEA, INDC(NDS)-0833, 2021). A site's number counts its element's sites in the structure's order.", "Spin–orbit coupling is left out, which can move the gradients at and beside Ir. In our tests it moved some heavy elements' by next to nothing, and Bi's in Bi₂Se₃ by over half."], "caution": "Some of these results are doubtful; see the notes after them.", "values": {"sites": {"Nb1": {"Vzz_1e21_V_per_m2": 2.14, "asymmetry": 0.17, "isotope": "93Nb", "quadrupole_coupling_size_MHz": 16.5, "highest_NQR_line_MHz": 2.75}, "Nb2": {"Vzz_1e21_V_per_m2": -1.02, "asymmetry": 0.08, "isotope": "93Nb", "quadrupole_coupling_size_MHz": 7.88, "highest_NQR_line_MHz": 1.31}, "Nb3": {"Vzz_1e21_V_per_m2": -1.5, "asymmetry": 0.51, "isotope": "93Nb", "quadrupole_coupling_size_MHz": 11.6, "highest_NQR_line_MHz": 1.89}, "Nb4": {"Vzz_1e21_V_per_m2": -2.64, "asymmetry": 0.11, "isotope": "93Nb", "quadrupole_coupling_size_MHz": 20.4, "highest_NQR_line_MHz": 3.4}, "Nb5": {"Vzz_1e21_V_per_m2": -4.02, "asymmetry": 0.92, "isotope": "93Nb", "quadrupole_coupling_size_MHz": 31.1, "highest_NQR_line_MHz": 4.8}, "Nb6": {"Vzz_1e21_V_per_m2": -2.28, "asymmetry": 0.08, "isotope": "93Nb", "quadrupole_coupling_size_MHz": 17.7, "highest_NQR_line_MHz": 2.94}, "Ir": {"Vzz_1e21_V_per_m2": 24.8, "asymmetry": 0.27, "Vzz_axis": "along a", "isotope": "191Ir", "quadrupole_coupling_size_MHz": 489, "highest_NQR_line_MHz": 247}, "Pd": {"Vzz_1e21_V_per_m2": 7.53, "asymmetry": 0.66, "isotope": "105Pd", "quadrupole_coupling_size_MHz": 120, "highest_NQR_line_MHz": 33.7}}}, "structure": {"cell": {"a": 6.616, "b": 9.287, "c": 9.108}, "sites": [["Nb", "2a", 0, 0, 0], ["Nb", "2b", 0.5, 0, 0], ["Nb", "4e", 0.25, 0.25, 0], ["Nb", "4f", 0.25, 0.25, 0.5], ["Nb", "8n", 0, 0.249, 0.2554], ["Nb", "8o", 0.2543, 0, 0.2552], ["Ir", "2c", 0.5, 0, 0.5], ["Pd", "2d", 0, 0, 0.5]], "relaxed_in": "r²SCAN", "starting_structure": "a calculated one from the Alexandria database"}, "ground_state": {"method": "r²SCAN", "program": "our DFT code", "energy_above_hull_meV_per_atom": 36, "magnetic_order": "none"}, "notes_on_the_results": {"notes": ["By Löwdin's projections in our DFT code, Ir's d orbitals hold 7.85 electrons, and dxy + dx²−y² − (dxz + dyz)/2 − dz² is −0.03, with z along the axis of Vzz. These counts move charge from anions to cations, so they compare only between sites with like neighbours, and to about 0.03 electron. A positive imbalance makes Vzz more positive, but uneven p orbitals, which aren't counted, often outweigh it.", "The gradient at Pd is what is left of large parts that cancel. In our repeats of gradients over 0.3 × 10²¹ V/m² that passed our other checks, our DFT code's and VASP's sizes differed by over a quarter at 3 of 36 sites of Pd.", "The gradient at Ir is less sure than the known error says.", "At Nb1, Nb2, Nb3, Nb4, Nb5, Nb6 and Pd, a coarser mesh of k-points may change the gradient by up to a quarter, or by 0.04 × 10²¹ V/m² where it is small.", "Where the asymmetry is near 1, Vzz's sign and axis say little."]}, "run_times": {"this_property": ["Our DFT code, r²SCAN single point with electric field gradients (16 atoms, 847 k-points): 1.9 min on 4 vCPUs (Intel Xeon).", "Our DFT code, r²SCAN single point with electric field gradients on a coarser k-mesh as a check (16 atoms, 360 k-points): 1.8 min on 4 vCPUs (Intel Xeon).", "Our DFT code, r²SCAN single point (16 atoms, 800 k-points): 59 s on 16 vCPUs (Intel Xeon).", "Together these used 30 vCPU-minutes."]}}